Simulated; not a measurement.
{"step": "RuF5* → RuF4* + F*", "covered_by": "Ru*, 24 in the cell, or 22.3 a nm²", "face": "RuAl(100)", "about": "Part of a network of reactions for the thermal atomic layer deposition of RuAl on itself. The slab was cut from the crystal at rev-vdW-DF2's lattice (a = 2.993 Å), and is 8.8 Å thick, with its lowest 57% of atoms held and Al outermost. In rev-vdW-DF2 it had the lowest surface energy of 8 endings of 5 low-index faces that aren't polar, each in its smallest cell, at chemical potentials midway between those of the film's equilibria with its two neighbouring solids. In rev-vdW-DF2's tests of this slab with Cl, CO and an adatom, a finer k-mesh than the energies' moved an energy of adsorption by up to 0.02 eV (0.9%), a wider cell (where the site was the same) by 0.02 eV (0.9%), and more held layers by 0.02 eV (1.2%), where the percentages are of those energies' mean size.", "method": "Plane-wave PAW DFT in our DFT code. rev-vdW-DF2 made the structures and vibrations, from starts that learned potentials proposed, and r²SCAN+rVV10, optB88-vdW and RPBE are single points on those structures. optB88-vdW is close kin to rev-vdW-DF2, so their agreement shows little. RPBE has no dispersion, so it binds large fragments too weakly, to the slab and to each other. A star marks what is adsorbed. Energies are electronic, with no zero-point energy unless they say so. PET-MAD ran with D3 dispersion. The slab is Al48Ru36, with its lowest 48 atoms held, in a cell of 1.07 nm² by 30 Å, with a dipole correction. Its k-mesh is 2×2 shifted for structures and 3×3 for energies, which are extrapolated from a Gaussian smearing of 0.2 eV. Each energy had a search for lower electronic states. rev-vdW-DF2's also tested for a magnet, and the other methods have spin only where it found one. But r²SCAN+rVV10, which favours magnets, was tried with spin on this layer in any case. In a bond or a structure the slab's atoms are marked (s) and the layer's (l), and z is from the slab's highest atom under the layer alone. Atoms count as bonded within 1.22 times the sum of their covalent radii plus 0.1 Å, and hollows of different stacking aren't told apart. Wavenumbers are with the slab held still, so by the reduced mass the stretch of a bond to one of its atoms is too low, by up to about half where that atom is much the lighter. The layer is held still too, so the stretch of a heavy atom's bond to one of its light atoms can be several times too low. The layer serves as the surface. Its atoms stay near their places in the lowest arrangement found in which all touch the slab, and none of the slab's moves by over about 1.8 Å. Each energy is taken against that layer alone. Whatever the equation names is added to the whole layer. Whether such a layer would form, or last at a process's temperature, isn't tested here. Each reactant and product is at its lowest found, in a cell of its own with the whole layer.", "the_layer_alone_in_rev-vdW-DF2": {"copies_by_their_bonds": {"Ru to 4 Al and 1 Ru": 12, "Ru to 1 Al": 12}, "contacts_of_bonding_length_between_copies": {"Ru–Ru": 96}}, "search": "The learned potential PET-MAD began 18 scans and 40 guesses with the bonds half made, and refined the lowest. DFT tried 3 of its lowest paths, and a lower one may exist. Moves between sites are taken to be faster than the step.", "known_errors": ["Against 15 barriers of small molecules on Ru, Rh, Ir and NiAl, derived from measurements (three are those of functionals that match molecular beams, one of them RPBE), the mean absolute error was 0.41 eV (46% of the mean size) in rev-vdW-DF2, 0.50 (55%) in r²SCAN+rVV10, 0.35 (39%) in optB88-vdW and 0.16 (18%) in RPBE. On average rev-vdW-DF2 put the 7 from the gas 0.56 eV (77%) too low, the 5 splittings on the surface 0.29 eV (31%) too low and the 3 recombinations 0.28 eV (22%) too high. In rev-vdW-DF2, 29 differences between them of over 0.2 eV (0.87 on average) were 58% off, and 86% had the right sign. So rev-vdW-DF2 missed our pass mark (0.2 eV and 25%, with differences under 50% off and 85% right in sign). RPBE met it. Trends between faces are barely tested. No measured case had a halogen, a precursor or a large ligand, or was on Mo or a silicide.", "In all 26 whole reactions that were checked against tabulated enthalpies (of metal halides, carbonyls and RuO₄), all four methods put the way from the gaseous precursor to the film too far uphill, by a mean 1.6 to 1.9 eV a molecule (47% to 57% of the mean size). Their spread doesn't show this error, and how it's shared among the steps is unknown.", "That check is of clean faces. Among spectators only two values were checked, water's binding among O on Ru and CO's barrier to burning among O on Rh (with 0.44 of a layer, against the measured 0.5), and the mean absolute error was 0.18 eV (20% of the mean size) in rev-vdW-DF2, 0.33 (37%) in r²SCAN+rVV10, 0.18 (21%) in optB88-vdW and 0.27 (30%) in RPBE. These are too few for a pass.", "A lower arrangement may exist. A fragment that is no step's reactant has seldom had such a start.", "Of 161 random states and tops on covered faces, a search twice as long from another seed found one lower by over 0.1 eV for 29 (18%), by 1.12 eV at most, and only a higher one for 25. It found one for 1 of the 2 that had none.", "In 14 random cases with no spin in the narrower cells, VASP's r²SCAN+rVV10 gave the saddles' heights over their two ends within 0.008 eV of this program's on average (1.0% of their mean size), and 0.04 eV at worst."], "outcome": "The top is a saddle that was converged on DFT's forces, with a negative curvature along its mode. DFT relaxations from its two sides gave the structures before and after it. Those could stop at 0.05 eV/Å, so either may be a shelf and no true minimum.", "top_above_the_reactants_eV": {"covered": {"rev-vdW-DF2": 0.86, "r²SCAN+rVV10": 0.88, "optB88-vdW": 0.83, "RPBE": 1.33, "range": "0.50 eV, 51% of their mean size (0.05 eV without RPBE)"}, "clean": {"rev-vdW-DF2": 0.65, "r²SCAN+rVV10": 0.72, "optB88-vdW": 0.62, "RPBE": 0.56}}, "top_above_the_free_molecule_eV": {"covered": {"rev-vdW-DF2": -5.33, "r²SCAN+rVV10": -5.52, "optB88-vdW": -5.39, "RPBE": -3.31, "range": "2.21 eV, 45% of their mean size (0.19 eV without RPBE)", "signs": "agree"}, "clean": {"rev-vdW-DF2": -8.28, "r²SCAN+rVV10": -8.49, "optB88-vdW": -8.57, "RPBE": -7.21}}, "rise_of_the_top_from_the_clean_face_eV": {"rev-vdW-DF2": 2.95, "r²SCAN+rVV10": 2.97, "optB88-vdW": 3.18, "RPBE": 3.9, "range": "0.95 eV, 29% of their mean size (0.23 eV without RPBE)", "signs": "agree"}, "rates": {"about": "By transition-state theory, at kT/h over the highest in free energy of the top and the two sides, with no tunnelling, diffusion or count of equivalent paths. Where two fragments meet, a constant is per site, and is to be multiplied by both coverages. The adsorbate's atoms vibrate harmonically on a rigid slab, with imaginary modes and those under 50 cm⁻¹ raised to that, which understates the entropy of what is loosely bound. They leave out the layer's own vibrations and the entropy of its arrangements. The products apart have no energy here, so no rise to them is counted.", "°C": [200, 300, 400], "forward": {"rev-vdW-DF2_zero_point_change_to_the_top_eV": -0.04, "rev-vdW-DF2_prefactor_over_the_top_at_300_°C_per_s": "6.1e+12", "log10_rate_constant_per_s": {"rev-vdW-DF2": [3.9, 5.5, 6.6], "r²SCAN+rVV10": [3.7, 5.4, 6.5], "optB88-vdW": [4.3, 5.8, 6.9], "RPBE": [-1.0, 1.4, 3.1], "range": [5.3, 4.4, 3.8], "range_without_RPBE": [0.6, 0.4, 0.4]}}, "from_the_gas": {"about": "Of an ideal gas that is trapped at every collision, and then either leaves or takes this step, on 15 sites a nm².", "collisions_per_site_and_s_at_10_Pa": [5800.0, 5200.0, 4800.0], "log10_chance_per_collision": {"rev-vdW-DF2": [0.0, 0.0, 0.0], "r²SCAN+rVV10": [0.0, 0.0, 0.0], "optB88-vdW": [0.0, 0.0, 0.0], "RPBE": [0.0, 0.0, 0.0], "range": [0.0, 0.0, 0.0], "range_without_RPBE": [0.0, 0.0, 0.0]}}}, "in_rev-vdW-DF2": {"apart": {"RuF5*": "Ru to 4 Ru; F to 1 Ru (×4)"}, "along_the_path": {"before": {"eV_against_the_top_on_the_structures_mesh": -0.52, "parting_Ru1–F2_Å": 2.05, "bonded": "Ru to 4 Ru; F to 1 Ru (×4)"}, "top": {"eV_against_the_top_on_the_structures_mesh": 0.0, "parting_Ru1–F2_Å": 2.32, "bonded": "Ru to 3 Ru; F to 2 Ru; F to 1 Ru (×3)"}, "after": {"eV_against_the_top_on_the_structures_mesh": -1.31, "parting_Ru1–F2_Å": 3.4, "bonded": "Ru to 5 Ru; F to 2 Ru (×2); F to 1 Ru (×2)"}}, "at_the_top": {"bonds_to_the_slab_Å": {"Ru1–Ru(l)": [2.54, 2.65, 3.04], "F2–Ru(l)": [2.22, 2.25], "F3–Ru(l)": [2.05], "F5–Ru(l)": [2.08], "F6–Ru(l)": [2.02]}, "own_bonds_Å": {"Ru1–F2": 2.32, "Ru1–F3": 2.06, "Ru1–F4": 1.89, "Ru1–F5": 2.02, "Ru1–F6": 2.03}, "bader_charge_e": -1.62, "bader_charges_e": {"Ru1": 1.33, "F2": -0.65, "F3": -0.61, "F4": -0.52, "F5": -0.59, "F6": -0.57}, "work_function_eV": {"the_layer_alone": 5.1, "with_it": 6.14}, "wavenumbers_cm-1": "111i 78 85 96 135 144 155 169 189 223 295 344 354 377 389 393 461 593", "moment_of_the_cell_μB": {"the_layer_alone": 11.41, "with_it": 0}, "structure_Å": "Ru1 0.00 0.00 4.69; F2 0.81 -2.17 4.63; F3 -2.02 -0.26 4.94; F4 0.09 -0.28 6.56; F5 -0.53 1.93 4.99; F6 1.95 0.53 4.81; Ru(l) 1.64 1.03 2.88; Ru(l) -0.78 0.73 1.85; Ru(l) -0.50 -1.69 2.86; Ru(l) 2.13 -3.43 3.37; Ru(l) -2.97 0.56 3.32; Ru(l) -1.30 2.85 3.30"}}, "notes": ["Past the top further bonds part, to give RuF3* + 2 F*, so the path doesn't end at the equation's products."], "doubts": ["Some of these results are doubtful; see the notes after them."], "notes_on_the_results": {"doubts": ["In rev-vdW-DF2 1 of 5 starts of RuF5* didn't stay as they were. The lowest of those became RuF3* + 2 F*, 0.48 eV below the given state, which may be short-lived.", "On PET-MAD 34 of 112 starts of RuF5* broke up, so it may split as it lands. Its state is only the lowest that stayed whole.", "On PET-MAD 50 of 112 starts of RuF5* on the clean face broke up, so it may split as it lands. Its state is only the lowest that stayed whole.", "The top has a moment in r²SCAN+rVV10 that differs from rev-vdW-DF2's by over 2 μB, so that energy may include the slab's own magnetism.", "The top is taken against the reactant's rearranged layer too.", "The layer itself may not last. In rev-vdW-DF2 a structure of it in which a copy rose out of contact with the slab lay 0.42 eV lower, and was set aside.", "The layer alone has a moment in r²SCAN+rVV10 that differs from rev-vdW-DF2's by over 2 μB, so that energy may include the slab's own magnetism."]}, "run_times": ["a search for a fragment's layers with the learned potential PET-MAD (109 atoms): 1,472 s on 16 vCPUs (AMD EPYC).", "anneals by molecular dynamics, and relaxations with a learned potential, and not DFT (108 atoms): 94 s on one shared H100.", "relaxations with a learned potential, and not DFT (108 atoms): 1 s on one shared H100.", "rev-vdW-DF2 relaxation of a slab in our DFT code, 4 runs (108 atoms): 149 to 585 s each on 16 vCPUs (AMD EPYC).", "rev-vdW-DF2 single point on a slab in our DFT code, with a search for lower electronic states, 3 runs (108 to 114 atoms): 185 to 341 s each on 32 vCPUs (AMD EPYC).", "a search for a fragment's poses with the learned potential PET-MAD (114 atoms): 2,085 s on 16 vCPUs (Intel Xeon).", "a search for a step's saddles with the learned potential PET-MAD (114 atoms): 2,205 s on 16 vCPUs (Intel Xeon).", "rev-vdW-DF2 search for a saddle and its ends in our DFT code, with the learned potential PET-MAD choosing the steps (114 atoms): 12,213 s on 16 vCPUs (Intel Xeon).", "r²SCAN+rVV10 single point on a slab in our DFT code, with a search for lower electronic states, 2 runs (108 to 114 atoms): 306 to 496 s each on 32 vCPUs (AMD EPYC, Intel Xeon).", "optB88-vdW single point on a slab in our DFT code, with a search for lower electronic states (108 atoms): 135 s on 32 vCPUs (AMD EPYC).", "RPBE single point on a slab in our DFT code, with a search for lower electronic states (108 atoms): 267 s on 32 vCPUs (AMD EPYC).", "rev-vdW-DF2 single point on a slab in our DFT code, with a search for lower electronic states (108 atoms): 555 s on 16 vCPUs (Intel Xeon).", "r²SCAN+rVV10 single point on a slab in our DFT code, with a search for lower electronic states (114 atoms): 577 s on 16 vCPUs (Intel Xeon).", "optB88-vdW single point on a slab in our DFT code, with a search for lower electronic states (114 atoms): 188 s on 16 vCPUs (Intel Xeon).", "RPBE single point on a slab in our DFT code, with a search for lower electronic states (114 atoms): 97 s on 16 vCPUs (AMD EPYC).", "rev-vdW-DF2 force constants of an adsorbate by finite differences in our DFT code (114 atoms): 1,205 s on 16 vCPUs (AMD EPYC)."]}